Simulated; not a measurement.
{"formula": "MgCdSeS", "space_group": "R3m", "property": "surface energy and band edges", "of": {"face": "(0 1 -1 5)", "terminations": ["S, with Mg at 0.45 Å beneath it as cut", "Cd, with Se at 0.22 Å beneath it as cut"]}, "method": {"name": "r²SCAN+rVV10 on a slab", "program": "dft"}, "notes": ["The cut breaks 2.7 Cd–Se (2.61 Å), 2.7 Mg–S (2.49 Å) and 2.7 Mg–Se (2.57 Å) bonds per nm², for the two new faces together.", "The slab's two sides differ, so its energy and stress are their means, and any pair of numbers is in the order of the terminations.", "The slab is bare and stoichiometric. A learned potential (PET-OMat) chose its cut.", "The remaining notes are on the crystal's structure and ground state.", "The gap in r²SCAN+rVV10 is typically 20 to 30% too narrow, by our tests."], "caution": "Some of these results are doubtful; see the notes after them.", "values": {"mean_surface_energy_J_per_m2": null, "ionisation_energy_eV": null, "electron_affinity_eV": null}, "structure": {"cell": {"a": 4.15, "c": 20.441}, "sites": [["Mg", "3a", 0, 0, 0], ["Cd", "3a", 0, 0, 0.4907], ["Se", "3a", 0, 0, 0.8745], ["S", "3a", 0, 0, 0.3667]], "relaxed_in": "r²SCAN+rVV10", "starting_structure": "a calculated one from the Alexandria database", "slab": {"atoms": 32, "thickness_A": 21.6, "surface_cell": {"a": 4.15, "b": 9.31, "gamma": 77.1}}}, "ground_state": {"method": "r²SCAN+rVV10", "program": "dft", "energy_above_hull_meV_per_atom": 68, "magnetic_order": "none"}, "notes_on_the_results": {"notes": ["As cut, the slab has an electric field inside, from a polar cut or from charge that passes between its sides, and it wasn't relaxed. Another termination of this face needn't have one. Such a field tilts a slab's levels, and makes its energy depend on its thickness. So its figures are unreliable, and none is given as a value."], "on_the_method": {"known_error": "None applies, since it gives no value."}}, "run_times": {"this_property": ["The learned potential PET-OMat, first guess at the structure, which DFT may not use (4 atoms): 8 s on 4 vCPUs (AMD EPYC).", "The learned potential PET-OMat, screening and relaxations of candidate slabs, 5 runs (at most 128 atoms): from 32 s (1 face) to 2.1 min (12 faces) on 16 vCPUs (Intel Xeon), summing to 5.3 min.", "r²SCAN+rVV10 relaxation in a fixed cell, 4 runs (cell with vacuum): from 13 s (28 atoms, 8 k-points, 6 steps) to 60 s (40 atoms, 9 k-points, 5 steps) on 16 vCPUs, summing to 1.9 min.", "r²SCAN+rVV10 single point, 13 runs (cell with vacuum): from 12 s (28 atoms, 9 k-points) to 4.2 min (40 atoms, 64 k-points) on 16 vCPUs, summing to 17 min.", "r²SCAN+rVV10 single point, 10 runs: from 10 s (4 atoms, 117 k-points) to 2.9 min (4 atoms, 2,112 k-points) on 4 vCPUs (Intel Xeon), summing to 8.9 min.", "r²SCAN+rVV10 single point with band energies, 2 runs (cell with vacuum): 22 s (28 atoms, 15 k-points, bands at 26 k-points) and 31 s (40 atoms, 9 k-points, bands at 20 k-points) on 16 vCPUs (AMD EPYC).", "r²SCAN+rVV10 single point with band energies, 2 runs (4 atoms, bands at 1 k-point): 7 s (64 k-points) and 8 s (108 k-points) on 4 vCPUs (Intel Xeon).", "HSE06 single point, 3 runs: from 8 s (4 atoms, 108 k-points) to 49 s (28 atoms, 4 k-points, cell with vacuum) on 16 vCPUs, summing to 79 s.", "Together these used 7.7 vCPU-hours.", "These runs were for 7 cuts of its faces together."]}}